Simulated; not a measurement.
{"formula": "Zn4MnTe4Se", "space_group": "I-4", "property": "magnetocrystalline anisotropy and orbital moments", "method": {"name": "r²SCAN with spin–orbit coupling, in the projected form, by second variation", "program": "dft", "known_error": "On insulators with first-row d³ or high-spin d⁵ ions in our tests, it missed the measured anisotropy by up to 0.35 meV per magnetic atom. On eight of those in the DFT code, second variation missed by up to 0.13 meV, which was half of that crystal's measured value, and gave the wrong sign for one with a tiny anisotropy. r²SCAN has no unique form for spins that can tilt. On 60 random magnets with small cells, in the DFT code but with older PAW data and coarser k-meshes, the spin–orbit part in its multicollinear form, which we trust less, differed from the projected form's by a median of 21%, and had the other sign for 6. In the projected form, second variation came within 10% of self-consistent runs for 56 of the 58 of those that had both."}, "notes": ["The anisotropy is for 0 K, and includes the dipolar energy. We haven't tested the orbital moments against measurements.", "The remaining notes are on the crystal's structure and ground state.", "Without a U, the gap in r²SCAN+rVV10 of a compound with moments on an open d shell can be several times too narrow.", "With spin–orbit coupling a gap in r²SCAN+rVV10 is usually too narrow, so it needn't be nearer the real one than the gap without.", "r²SCAN+rVV10 can choose the wrong magnetic order, or give one to a crystal that really has none."], "caution": "Some of these results are doubtful; see the notes after them.", "values": {"anisotropy_constant_MJ_per_m3": 0.011, "anisotropy_energy_meV_per_magnetic_atom": 0.019, "easy_axis": "c", "direction_is_clear_of_the_known_error": false, "orbital_moments_μB": {"spins along c": {"Mn": 0.024}, "spins along a": {"Mn": 0.024}}}, "structure": {"cell": {"a": 9.534, "c": 6.04}, "sites": [["Zn", "8g", 0.0953, 0.3108, 0.4849], ["Mn", "2a", 0, 0, 0], ["Te", "8g", 0.1028, 0.7927, 0.7426], ["Se", "2c", 0, 0.5, 0.25]], "relaxed_in": "r²SCAN+rVV10", "starting_structure": "a calculated one, made by putting other elements into a structure from the Materials Project or the Crystallography Open Database and relaxing it with the learned potential PET-OMat"}, "ground_state": {"method": "r²SCAN+rVV10", "program": "dft", "energy_above_hull_meV_per_atom": 38, "magnetic_order": "antiferromagnetic"}, "notes_on_the_results": {"notes": ["In the calculated order, spins are parallel out to 6.04 Å, and opposed in all of the Mn–Mn pairs at 7.39 Å and in none at 9.53 Å. The real crystal's pattern can be another.", "Spin–orbit coupling is added to the collinear state by second variation. In r²SCAN the spin moments within atomic spheres are Mn ±4.34 μB. Without spin–orbit coupling, and on a rough k-mesh, the gap is about 2.0 eV.", "The easy axis comes out as c. Spins at right angles to it, along a, cost 0.0186 meV per magnetic atom more, so K = 0.0109 MJ/m³, to within about 0.0019 from the k-points and their smearing. K is less than semilocal functionals usually miss by in an insulator, so which direction is easier isn't settled.", "In meV per magnetic atom, the energy along a less that along c is made of −0.0004 from spin–orbit coupling in second variation and +0.0190 from the dipolar fields between the atoms (without a sample's shape). Half the change in each element's spin–orbit energy is Zn −0.0010, Mn −0.0013, Te −0.0001, Se +0.0023. That splits what two elements cause together equally between them, and would add up to the first part if second order were exact.", "Orbital moments are means over a site's atoms, projected on orthogonalised (Löwdin) atomic orbitals, in second variation, and positive where parallel to the atom's spin.", "The dipolar part is summed over the spin density of the run without spin–orbit coupling. It leaves out each atom's field on itself, taking an atom to be all the points that lie nearest to it. With touching spheres as the atoms, it would be +0.0189 meV per magnetic atom, in place of +0.0190.", "In its projected form, r²SCAN sees the spin density only along the direction that is being tested, so a tilt of the spins away from that direction has no exchange field.", "By the DFT code's own check, second variation's spin–orbit part may be off even in sign, through terms of higher order in the coupling or too coarse a k-mesh.", "The finest k-mesh has 128 points, with a smearing of 0.05 eV. The directions are compared by their free energies at that smearing. The PAW data and the cutoff, of 528 eV, are the defaults of the DFT code.", "The remaining notes are on the crystal's structure and ground state.", "The ground state's band edges weren't searched for again with spin–orbit coupling, so its gap with that may be too wide."]}, "run_times": {"this_property": ["r²SCAN single point (20 atoms, 16 k-points, spin-polarised): 22 s on 8 vCPUs (Intel Xeon).", "NumPy and SciPy, dipolar sum over the spin density: 14 s on 8 vCPUs (Intel Xeon).", "r²SCAN single point with force-theorem magnetic anisotropy, continued from the converged state, 2 runs (20 atoms, 16 k-points, spin-polarised): 96 s and 4.1 min (128-point k-mesh for the non-self-consistent bands) on 8 vCPUs (Intel Xeon).", "Together these used 50 vCPU-minutes."]}}